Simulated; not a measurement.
{"formula": "ZrP2O7", "space_group": "Pnnm", "property": "point defect", "of": {"defect": "Al on Zr's site"}, "method": {"name": "r²SCAN supercell at one k-point, searched from several starting structures in PBEsol, relaxed in VASP, given its energies by single points in our DFT code, corrected for its size, and set against HSE06's band edges", "program": "VASP 6.6.1 for the supercells' structures, with our DFT code for their energies, our DFT code for the band edges and the permittivity, and pydefect 0.10.1 for the correction", "known_error": "Twenty-four acceptors' levels were 0.26 eV from measured ones on average, and mostly too deep, and localised holes were up to 0.8 eV too deep; formation energies were 0.5 eV off for Schottky and Frenkel pairs, nearly all in halides, and a like calculation of neutral oxygen vacancies was 0.8 eV off. All those tests but the oxygen vacancies' had VASP's energies for the supercells, and not our DFT code's. The cells weren't relaxed again in our DFT code, which would usually change the energies only slightly. A capture's relaxation and emission peak are more sensitive to that."}, "notes": ["Charges from +1 to −1 were calculated, in a supercell of 80 atoms whose images lie 10.9 Å apart. There, at one mean-value k-point, away from Γ, VASP relaxed nine defect structures with PBEsol, and then, with r²SCAN, the best at each charge that the defect held. A relaxation stops, often at its first step in the second functional, once it is predicted to gain under 4 meV more in the first or 8 meV in the second, and that gain is counted. One that runs out of steps may have up to 50 meV left. The size correction (after Kumagai and Oba) uses a static permittivity of 7.8 to 8.3 by axis.", "The remaining notes are on the crystal's structure and ground state.", "A real form can lie above another if it is made at high pressure or temperature. DFT can also misrank two forms, as r²SCAN puts rutile above anatase, and hcp Co above bcc.", "The gap in r²SCAN is typically 20 to 30% too narrow, by our tests."], "caution": "Some of these results are doubtful; see the notes after them.", "structure": {"cell": {"a": 6.797, "b": 8.482, "c": 5.442}, "sites": [["Zr", "2a", 0, 0, 0], ["P", "4g", 0.1889, 0.3932, 0], ["O", "2c", 0, 0.5, 0], ["O", "4g", 0.1189, 0.2242, 0], ["O", "8h", 0.198, 0.933, 0.2691]], "relaxed_in": "r²SCAN", "starting_structure": "a measured one from the Crystallography Open Database"}, "values": {"host_band_gap_eV": 6.07, "stable_charges": [0, -1], "further_charges_may_be_stable": true, "transition_levels": [{"charges": "0/-1", "above_valence_band_eV": 1.97, "below_conduction_band_eV": 4.1, "kind": "hole localised at the defect"}], "formation_energy_with_fermi_level_at_valence_band_top_eV": {"0": 1.82, "-1": 3.8}, "formation_energy_with_fermi_level_in_mid_gap_eV": 0.76, "growth_for_these_energies": {"favours_the_defect": "most", "chemical_potentials_from_elements_at_0_K_eV": {"Al": -7.49, "Zr": -10.16}, "in_equilibrium_with": ["O₂ gas at 1000 K and 1 bar", "solid AlP₃O₉ from the Materials Project", "solid AlPO₄ from the Materials Project"]}, "unpaired_electrons": {"0": 1, "-1": 0}, "capture_of_a_carrier": {"charge_before": 0, "captures": "electron", "zero_phonon_line_eV": 4.1, "relaxation_energy_eV": 1.7, "mean_phonon_energy_meV": 87, "huang_rhys_factor": null, "classical_barrier_to_nonradiative_capture_eV": 0.84, "emission_peak_if_radiative_eV": 2.39, "emission_width_at_300_K_eV": 0.94}}, "ground_state": {"method": "r²SCAN", "program": "our DFT code", "energy_above_hull_meV_per_atom": 19, "magnetic_order": "none"}, "notes_on_the_results": {"notes": ["The perfect crystal gains by a distortion that a defect or a carrier set off in another calculation, so it is probably unstable at 0 K, and these numbers are for the undistorted form.", "Aligned by the mean electrostatic potential, HSE06's valence-band top lies 0.82 eV below r²SCAN's, and its conduction-band bottom 0.35 eV above r²SCAN's, whose gap is 4.90 eV with the supercell's settings. Unless it is said below, a deep level stays put while those edges move, so its depth changes by that edge's shift.", "The formation energies and levels are from single points in our DFT code with r²SCAN, at the same k-point, on the structures that VASP relaxed: the perfect cell's and the defect's at charges of +1, 0 and −1, and also as the trapped hole distorts it. The elements' energies are our DFT code's too, as the chemical potentials are. The structures, the spins, the orbitals that decide which states count and the relaxation that follows a capture are VASP's. So are r²SCAN's own gap and band edges above, and the energy by which the perfect crystal traps a carrier, which therefore compares only roughly with the energies here.", "At the level (0/−1) the hole is localised on a single O (one with 1 Al and 1 P neighbours). Its energy is taken from the orbital that it empties, in the distorted cell with that orbital filled, since r²SCAN would spread it out, and moves with the valence-band top from r²SCAN to HSE06. It isn't known whether the defect can turn positive, since no starting structure put a second hole into the first one's distortion.", "At a charge of −1, it has 6 O at 1.93 Å, where Zr had 6 O at 2.07 Å. At a charge of 0 the defect has the localised hole. 77% of its orbital is on one O, with 17% in all on two more O nearby. The first O's bond to P, of 1.49 Å, lengthens by 0.08 Å, and its bond to Al, of 1.93 Å, lengthens by 0.45 Å. The O moves 0.28 Å relative to those neighbours.", "At a charge of 0 the defect can capture an electron from the conduction-band bottom, which frees 4.10 eV. The atoms then move, by 4.6 amu^½ Å in mass-weighted distance, and give 1.70 eV to phonons, so the emission peaks at 2.39 eV. Of that relaxation, 0.44 eV is the correction for the cell's size, mostly for the ions' polarisation beyond it. The motion and its forces are only those within the cell. By the forces that set off that motion, the phonons' mean energy is 87 meV, and so the Huang–Rhys factor is 19. That makes the band 0.91 eV wide at half its height in the cold, and 0.94 eV at 300 K. The two states' parabolas cross 0.84 eV up, which is the classical barrier to capture without light. Any error in HSE06's gap passes into these energies. Stiff modes rule the phonons' mean energy, and far softer ones the atoms' motion, so that Huang–Rhys factor can't be trusted. The electron is taken from its band's edge, though by this method it first traps itself in this crystal, by 0.84 eV, which would lower the zero-phonon line by as much. In our tests in GaN, this method's emission peaks were 0.15 to 0.9 eV too low.", "By this method a hole also traps itself in the perfect crystal, by 0.89 eV, so no more than the rest of its depth binds it to the defect.", "O₂ is taken as no richer than at 1000 K and 1 bar, and all else is at 0 K. With the Fermi level less than 2.27 eV below the conduction-band bottom its energy is below zero, so it would form until it had pushed the Fermi level back.", "Only the nearest neighbours are listed, so longer bonds may be left out. HSE06 often makes so wide a gap too narrow, by a few tenths of an eV or, in the widest, by over 2 eV, so levels may lie further from one edge or both than is given, and one just inside the true gap may be missed. The edges' error also passes into the formation energies of charged states, and of those with a shallow or localised carrier.", "The remaining notes are on the crystal's structure and ground state.", "Its volume ends 6% larger than in the measured structure from which it began, which is beyond the usual error.", "The crystal lies 19 meV per atom above another structure of this formula, one built by analogy with a form of HfP₂O₇, in space group P2_1/c."]}, "run_times": {"this_property": ["Our DFT code, r²SCAN single point (20 atoms, 36 k-points): 9 s on 4 vCPUs (Intel Xeon).", "Our DFT code, HSE06 single point with band energies (20 atoms, 24 k-points, bands at 3 k-points): 65 s on 16 vCPUs (Intel Xeon).", "Our DFT code, r²SCAN single point with band energies (20 atoms, 90 k-points, bands at 4 k-points): 20 s on 4 vCPUs (Intel Xeon).", "Our DFT code, r²SCAN DFPT Γ-point phonons, permittivity and Born charges with their ground state (20 atoms, 36 k-points, further k-points of its own for the field's response): 35 s on 16 vCPUs (AMD EPYC).", "pydefect, finite-size charge corrections, 17 runs: 2 to 4 s each on 4 vCPUs (AMD EPYC), summing to 53 s.", "Our DFT code, r²SCAN single point, 5 runs (80 atoms, 1 k-point): from 25 s (charged cell) to 66 s (spin-polarised, charged cell) on 4 vCPUs (Intel Xeon), summing to 4.0 min.", "Our DFT code, r²SCAN single point with band energies (20 atoms, 90 k-points, bands at 14 k-points): 39 s on 4 vCPUs (Intel Xeon).", "Its runs, timed or not, include those on the perfect crystal, and any on an element, but not those behind its hull of competing phases."]}}